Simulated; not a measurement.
{"property": "capture of carriers at a defect's level", "host": "wurtzite GaN", "formula": "GaN", "space_group": "P6_3mc", "defect": "Sb on a site of N", "symbol": "Sb_N", "level": "(+3/+2)", "series": ["Capture at the levels of Sb_N in wurtzite GaN", "Capture at the (+3/+2) level of Sb_N in wurtzite GaN, alone and with a neighbouring defect", "Capture at the (+3/+2) level of defects on a site of N in wurtzite GaN", "Capture at the (+3/+2) level of Sb on an anion's site, in several hosts"], "method": "Every value is calculated by DFT, and not measured, in our plane-wave PAW DFT code. Each is under its method's name: the screened hybrid HSE06; DD-r²SCAN, which is r²SCAN with a share of 1/ε∞ = 0.184 of unscreened exact exchange; the middle-range hybrid HISS; or plain r²SCAN, whose gap is too narrow. The cell has 156 sites, on r²SCAN's lattice, with one mean-value k-point and smooth cutoffs centred on 480 eV (HSE06 and HISS) and 510 eV (DD-r²SCAN and r²SCAN). Each charge's start came from a search of many sites, shapes and spins in r²SCAN and HSE06. HSE06 relaxed those starts. To find two states that a downhill path joins, one charge's structure is then given the other charge and relaxed. Each method relaxed both states at those spins, and followed each along the line through the minima, with closed shells kept unpolarised. Lower electronic states were searched for at both minima's structures, and not at the other points. The points take a looser SCF tolerance than the default, which moved a test's energy by under 0.2 meV. Where the carrier leaves its orbital on the defect, the difference of the two curves is extended as a straight line. Levels have Kumagai and Oba's correction (Phys. Rev. B 89, 195205), and count from that method's own band edges. The ions beyond the cell are added, as a second vibration that a point charge displaces, to the relaxation energies, Huang–Rhys factors, light, barriers and cross-sections. Cross-sections follow Alkauskas, Yan and Van de Walle (Phys. Rev. B 90, 075202), on each method's anharmonic curves. All take HSE06's electron–phonon coupling with the bands within 26 meV of the edge, uncorrected for the cell's charge, and a point charge's Sommerfeld factor at HSE06's harmonic mean mass. That analysis is by our own code. There is no spin–orbit coupling, dispersion term, vibrational entropy or narrowing of the gap by vibrations.", "lab_check": {"result": "This kind missed most of the marks that were set before it was compared with measurements. Only its levels passed. The figures are HSE06's, mostly for Si, Ge and GaN, and no gate oxide or silicon nitride was checked.", "levels": "Passed in HSE06 and DD-r²SCAN, and missed in the other two. 55 of 57 were found, and missed by 0.13 eV on average (10% of the gap), and by up to 0.67. DD-r²SCAN's missed by 0.13, HISS's by 0.18 and r²SCAN's by 0.28. Differences within a host missed by 0.14 eV, which is 90% of their mean size, though those over 0.2 eV had the right sign in 93% of pairs. The only three in oxides (Ga₂O₃ and ZnO) were all about 0.4 eV too shallow (34 to 71% of their depth). HSE06's gaps of GaN and AlN are 8% too narrow, and the other hybrids' 5 to 16% too wide. Oxides' gaps may be further off.", "relaxation_energies": "Missed. 20 were too large by 0.17 eV on average (53% of the measured mean), as an offset and not a factor, and the other hybrids' were larger still. In GaN about 0.07 eV of that comes from how the measured ones are defined. Changes within a host were good to 28%, and those over 0.1 eV had the right sign in 96% of pairs. Ten phonon energies were 37% too low, largely as they leave out the ions beyond the cell.", "light": "Missed. All 16 energies were too low, by 0.45 eV on average (17%; DD-r²SCAN's missed by 12% and HISS's by 11%) and by up to 1.3 in ZnO, though changes over 0.2 eV within a host all had the right sign. Ten widths in GaN were within 11% on average, but their order was unreliable.", "cross_sections": "Missed badly. 30 of 44 got a value. The 16 that release under three times their relaxation energy were off by a median factor of 10, and by up to 10⁵. The other 14 were off by a median factor of about 6,000, and by up to 10¹⁰ or more, nearly all too low, as were all 7 at attractive centres.", "barriers": "Missed. The cross-sections' own had a value for only 11, which missed by 0.02 eV on average, or as much as their size. Of the 16 classical barriers on the curves, 8 were under 0.1 eV, and the rest were 0.12 to 2.3 eV. So a high barrier or a small cross-section here doesn't show that the real capture is slow."}, "known_error": "A random sample, of 69 levels of 25 defects, was repeated in HSE06 in a cell about twice as large, at one k-point. In gaps over 2 eV the levels moved by 0.3% of the gap on average, the relaxation energies by 1.5% of their mean and the barriers by 5% of theirs. In narrower gaps those were 1.3%, 7% and 27%, the last mostly in a few cases. Cross-sections typically moved under twofold, but at worst by over 10⁵ (in Ge). By the later, fuller set of those repeats, about one in nine distances between the minima, and one in seven Huang–Rhys factors, moved by 10% or more. Searching 26 crossings in all coordinates changed their barriers by about 20% of their mean, and lowered 5 by over 0.1 eV. In a small cell, VASP's HSE06 repeated 172 sums of the two relaxation energies to 0.3% of their mean in the wider gaps, and to 0.5% in the narrower. In one more it ended in another electronic state, and was 55% higher. A barrier that rests on an extended curve is rough. Searching 47 defects again, with three times the random moves, found a state that was over 0.1 eV lower at 5 of their 154 stable charges (3%), all in oxides.", "definitions": "Q is the mass-weighted distance along the straight line from the higher charge's minimum (x = 0) to the lower's (x = 1). A charge's relaxation energy is its energy at the other's structure above its own minimum. Its phonon energy is from the cell's curvature along Q about that minimum, and its Huang–Rhys factor counts the phonons in its relaxation. A barrier on the curves is the least classical energy at which the two states meet, with the carrier at its band's edge. Tunnelling or a crossing off the line can make a real activation energy far lower, and a repulsive centre's field adds to it. Marcus's is (released − λ)²/4λ, for the mean relaxation energy λ, where the two are within twofold. A capture is inverted if it releases more than the final charge's relaxation energy. Light's energies are vertical ones, between the level and that band's edge. They're given where they lie in the gap and both charges keep the carrier on the defect, and don't show that it glows. A width is at half height, for a Gaussian. It takes one vibration along the line for all those in the cell, and so is narrower than they would give wherever soft and stiff ones both take part. A cross-section is for direct capture by many phonons alone, into one final structure, and is the coefficient over √(3kT/m), with the density-of-states mass. It leaves out capture through excited or hydrogen-like states, other vibrations, Auger capture and light, so a real one can be far larger. The carrier is taken to be in its band, though many oxides trap holes by themselves. A host's atom between the sites, with an empty site beside it, has sometimes just swung aside by about 1 Å, with its bonds whole. A small v is a vacancy.", "notes_with_values_in_HSE06_unless_they_name_another_method": ["Some of these results are doubtful; see the notes after them."], "band_gap_eV": {"HSE06": 3.21, "DD-r²SCAN": 3.69, "HISS": 4.06, "r²SCAN": 2.36}, "level_above_valence_band_eV": {"HSE06": 0.2, "DD-r²SCAN": 0.3, "HISS": 0.53, "r²SCAN": -0.46}, "distance_between_the_minima_u½Å": {"HSE06": 6.82, "DD-r²SCAN": 6.9, "HISS": 7.16, "r²SCAN": 6.7}, "longest_move_of_an_atom_Å": {"HSE06": 0.61, "DD-r²SCAN": 0.62, "HISS": 0.65, "r²SCAN": 0.56}, "part_of_each_relaxation_energy_from_ions_beyond_the_cell_eV": 0.14, "states": [{"charge": 3, "net_spin_μB": 1, "structure_in_HSE06": "One Sb lies 0.49 Å from a 4-fold site of N, with 1 N at 2.19 Å and 4 Ga at 2.51 to 2.61 Å. One Ga lies between the sites, with 4 N at 1.90 to 2.05 Å, 1 Sb at 2.61 Å and 2 Ga at 2.61 Å. A 4-fold site of Ga is empty, 1.55 Å from the Sb and 1.06 Å from the Ga. Those two atoms are 2.61 Å apart. Of the host's other atoms, these have drawn apart: Ga–N from 1.95 to 2.86 Å.", "relaxation_is_a_rough_one_from_an_extended_curve_in": "r²SCAN", "relaxation_energy_eV": {"HSE06": 0.7, "DD-r²SCAN": 0.61, "HISS": 0.9, "r²SCAN": 0.36}, "phonon_energy_meV": {"HSE06": 27, "DD-r²SCAN": 27, "HISS": 30, "r²SCAN": 22}, "Huang_Rhys_factor": {"HSE06": 22.0, "DD-r²SCAN": 19.0, "HISS": 27.0, "r²SCAN": 12.0}}, {"charge": 2, "net_spin_μB": 2, "structure_in_HSE06": "One Sb lies on a 4-fold site of N, with 4 Ga at 2.44 to 2.55 Å.", "relaxation_energy_eV": {"HSE06": 1.96, "DD-r²SCAN": 2.05, "HISS": 2.2, "r²SCAN": 1.81}, "phonon_energy_meV": {"HSE06": 30, "DD-r²SCAN": 30, "HISS": 32, "r²SCAN": 27}, "Huang_Rhys_factor": {"HSE06": 62.0, "DD-r²SCAN": 65.0, "HISS": 67.0, "r²SCAN": 64.0}}], "electron_capture": {"reaction": "Sb_N(+3) + e⁻ → Sb_N(+2)", "centre": "attractive", "energy_released_eV": {"HSE06": 3.01, "DD-r²SCAN": 3.39, "HISS": 3.53, "r²SCAN": 2.82}, "barrier_rests_on_an_extended_curve_in": "HSE06 and r²SCAN", "emitted_light_eV": {"HSE06": 1.05, "DD-r²SCAN": 1.34, "HISS": 1.33, "r²SCAN": 1.01}, "its_width_at_0_K_eV": {"HSE06": 0.41, "DD-r²SCAN": 0.42, "HISS": 0.43, "r²SCAN": 0.41}, "doubts_on_the_cross_section": "An attractive centre often captures much faster through its hydrogen-like states.", "direct_multiphonon_cross_section_at_300_K_cm²": {"HSE06": 4.1e-17, "DD-r²SCAN": 2.3e-19, "HISS": 2.6e-19, "r²SCAN": 1.5e-16}, "its_range_among_the_hybrids_in_decades": 2.3, "in_HSE06": {"coupling_eV_per_u½Å": 0.16, "coupling_taken_at": "Sb_N(+3)", "Sommerfeld_factor_at_300_K": 22.0, "coefficient_at_300_K_cm³_per_s": 1.1e-09, "cross_section_cm²": {"150 K": 1.3e-17, "450 K": 1.3e-16}, "its_activation_energy_near_300_K_eV": 0.07}}, "hole_capture": {"reaction": "Sb_N(+2) + h⁺ → Sb_N(+3)", "centre": "repulsive", "energy_released_eV": {"HSE06": 0.2, "DD-r²SCAN": 0.3, "HISS": 0.53, "r²SCAN": -0.46}, "absorbed_light_that_frees_the_carrier_eV": {"HSE06": 2.16, "DD-r²SCAN": 2.35, "HISS": 2.73, "r²SCAN": 1.35}, "doubts_on_the_cross_section": "A point charge overstates the repulsion of so heavy or weakly screened a carrier.", "direct_multiphonon_cross_section_at_300_K_cm²": {"HSE06": 2.9e-23, "DD-r²SCAN": 1.3e-20, "HISS": 3.9e-21, "r²SCAN": "under 1e-24"}, "its_range_among_the_hybrids_in_decades": 2.7, "in_HSE06": {"coupling_eV_per_u½Å": 0.011, "coupling_taken_at": "Sb_N(+3)", "Sommerfeld_factor_at_300_K": 7.2e-05, "coefficient_at_300_K_cm³_per_s": 2.9e-16, "cross_section_cm²": {"150 K": "under 1e-24", "450 K": 3.8e-21}, "its_activation_energy_near_300_K_eV": 0.37}}, "agreement_between_methods": {"the_level_lies": {"in the gap's lower half": "HSE06, DD-r²SCAN and HISS", "outside the gap": "r²SCAN"}, "the_lower_barrier_on_the_curves_is": {"the hole's": "HSE06, DD-r²SCAN and HISS", "the electron's": "r²SCAN"}, "the_electron's_capture_is": {"inverted": "HSE06, DD-r²SCAN, HISS and r²SCAN"}, "the_hole's_capture_is": {"not inverted": "HSE06, DD-r²SCAN, HISS and r²SCAN"}, "range_of_λ_among_the_hybrids_as_percent_of_its_mean": 16}, "atoms_in_HSE06": {"orbital_that_takes_the_carrier": "By Löwdin's projections at x = 0.5 and one k-point, which can make like atoms differ, it has 39% on Sb1 (mostly p) and 20% on N1 (mostly p), and 5% on the half of the atoms that is furthest from the defect.", "bonds_and_near_distances_that_change_most_Å_from_+3_to_+2": ["N1–Sb1 2.192 → 3.156", "Ga7–N1 2.862 → 1.982", "N4–Ga1 2.054 → 2.401", "Ga6–Ga1 2.610 → 2.753", "Ga5–Ga1 2.609 → 2.750", "N4–Ga8 2.142 → 2.027"], "columns": "atom | place at x = 0, in Å from the defect's middle | move to x = 1, in Å | moments at x = 0 and 1, in μB | Bader charges likewise", "nearest_atoms": ["Sb1 | 0.18 0.10 1.37 | -0.21 -0.13 0.26 | 0.41 0.78 | 0.20 -0.21", "Ga1 | -0.14 -0.07 -1.21 | 0.09 0.04 0.29 | 0.02 0.08 | 1.61 1.55", "N1 | 1.36 0.78 -0.34 | 0.25 0.15 -0.54 | 0.00 0.10 | -1.57 -1.65", "N2 | -1.73 0.94 -0.93 | 0.03 -0.01 0.03 | 0.04 0.08 | -1.66 -1.65", "N3 | -0.05 -1.96 -0.92 | 0.01 0.02 0.02 | 0.05 0.08 | -1.66 -1.65", "N4 | -0.07 -0.04 -3.27 | 0.04 0.02 -0.05 | 0.00 0.00 | -1.72 -1.72", "Ga2 | 2.03 1.15 2.71 | -0.06 0.00 -0.10 | 0.10 0.11 | 1.48 1.48", "Ga3 | -1.89 1.11 2.48 | -0.10 0.05 0.09 | 0.01 0.06 | 1.49 1.46", "Ga4 | 0.03 -2.19 2.49 | -0.03 -0.10 0.06 | 0.01 0.04 | 1.49 1.46", "Ga5 | -0.04 -2.06 -2.89 | 0.01 0.10 0.02 | 0.01 0.01 | 1.68 1.68", "Ga6 | -1.81 1.00 -2.90 | 0.10 -0.05 0.02 | 0.01 0.01 | 1.68 1.69", "Ga7 | 1.59 0.92 -3.19 | 0.04 0.03 0.32 | 0.00 0.01 | 1.63 1.68", "N5 | -0.03 -1.88 4.38 | -0.01 -0.04 0.05 | 0.00 0.04 | -1.66 -1.66", "Ga8 | -0.09 -0.05 -5.41 | 0.04 0.02 0.06 | 0.00 0.00 | 1.69 1.69"]}, "curves_in_HSE06": {"columns": "x | Q in u½Å | the cell's energy in eV above its own minimum, of Sb_N(+3) | of Sb_N(+2). Brackets mark a point that the curve leaves out, as one charge's electrons are changing their state there or before it, and a dash one that wasn't obtained.", "points": ["-0.52 | -3.56 | 2.683 | –", "-0.42 | -2.90 | 1.461 | (4.219)", "-0.31 | -2.11 | 0.623 | (3.262)", "-0.25 | -1.68 | 0.349 | (2.865)", "0.00 | 0.00 | 0.000 | 1.816", "0.17 | 1.14 | 0.076 | 1.342", "0.33 | 2.27 | 0.223 | 0.957", "0.50 | 3.41 | 0.363 | 0.625", "0.67 | 4.55 | 0.462 | 0.333", "0.83 | 5.69 | 0.497 | 0.103", "1.00 | 6.82 | 0.553 | 0.000", "1.21 | 8.23 | (0.914) | 0.263", "1.30 | 8.87 | (1.304) | 0.638", "1.42 | 9.66 | – | 1.456", "1.52 | 10.36 | – | 2.671"]}, "host_crystal": {"primitive_cell_Å": ["3.1839 0.0000 0.0000", "-1.5920 2.7574 0.0000", "0.0000 0.0000 5.1846"], "supercell_matrix": [[3, -1, 1], [-2, -3, 2], [1, -2, -2]], "nearest_image_Å": 12.6, "means_over_directions_in_r²SCAN": {"optical_permittivity": 5.43, "static_permittivity": 9.95, "mean_longitudinal_optical_phonon_meV": 91}, "masses_of_one_band_and_valley_in_HSE06": {"electron": {"density_of_states": 0.2, "harmonic_mean": 0.2}, "hole": {"density_of_states": 1.4, "harmonic_mean": 0.51}}}, "notes_on_the_results": {"notes_with_values_in_HSE06_unless_they_name_another_method": ["In the search for starts Sb_N(+3) had another spin within 0.1 eV, so its spin is undecided.", "In r²SCAN the search's lowest Sb_N(+3) had a net spin of 3 μB, but that method's values here are at HSE06's spin.", "In the search for starts Sb_N(+2) had another spin within 0.1 eV, so its spin is undecided.", "At the other charge's structure Sb_N(+2) has a lower electronic state than the one whose values are given: by 1.29 eV in HSE06 (net spin 0 μB), 1.50 eV in HISS (net spin 0 μB) and 1.01 eV in r²SCAN (net spin 0 μB).", "In HSE06, DD-r²SCAN and HISS an atom moves by over 0.6 Å, so one straight vibration describes the change only roughly.", "In r²SCAN the level lies outside the gap, so one of the two charges would give up its carrier to a band."]}, "run_times": ["HSE06 relaxation and search for lower electronic states in our DFT code, 3 runs (156 atoms): 29 to 40 s each on one H200.", "HSE06 in our DFT code: both charges' relaxations, the points of both curves, and the searches for lower electronic states (156 atoms): 271 s on one H200.", "HSE06 relaxation of the perfect supercell, and band edges in the primitive cell, in our DFT code (156 atoms): 19 s on one H200.", "HSE06 electron–phonon couplings with the band edges in our DFT code (156 atoms): 78 s on one H200.", "DD-r²SCAN in our DFT code: both charges' relaxations, the points of both curves, and the searches for lower electronic states (156 atoms): 378 s on one H200.", "DD-r²SCAN relaxation of the perfect supercell, and band edges in the primitive cell, in our DFT code (156 atoms): 17 s on one H200.", "HISS in our DFT code: both charges' relaxations, the points of both curves, and the searches for lower electronic states (156 atoms): 367 s on one H200.", "HISS relaxation of the perfect supercell, and band edges in the primitive cell, in our DFT code (156 atoms): 28 s on one H200.", "r²SCAN in our DFT code: both charges' relaxations, the points of both curves, and the searches for lower electronic states (156 atoms): 965 s on 32 vCPUs (AMD EPYC).", "r²SCAN relaxation of the perfect supercell, and band edges in the primitive cell, in our DFT code (156 atoms): 12 s on one H200."]}